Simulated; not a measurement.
{"formula": "SrAu2Ge", "space_group": "Cmcm", "property": "band gap", "method": {"name": "HSE06, without phonons or spin–orbit coupling", "program": "dft", "known_error": "In our tests HSE06 closed several narrow gaps, of up to 0.3 eV, and an optical one of 0.75 eV. A zero can also be false where the real crystal has a lower symmetry."}, "structure": {"cell": {"a": 4.522, "b": 10.77, "c": 7.213}, "sites": [["Sr", "4c", 0, 0.0611, 0.25], ["Au", "8f", 0, 0.3594, 0.0545], ["Ge", "4c", 0, 0.7713, 0.25]], "relaxed_in": "r²SCAN", "starting_structure": "a calculated one from the Alexandria database"}, "values": {"band_gap_eV": 0.0, "band_gap_with_spin_orbit_eV": null}, "ground_state": {"method": "r²SCAN", "program": "dft", "energy_above_hull_meV_per_atom": 78, "band_gap_eV": 0.0, "band_gap_with_spin_orbit_eV": 0.0, "magnetic_order": "none"}, "notes_on_the_results": {"notes": ["HSE06 with spin–orbit coupling wasn't run, since so plain a metal would have no gap with it either."]}, "run_times": {"this_property": ["HSE06 single point with band energies (8 atoms, 108 k-points, bands at 11 k-points): 27 s on 16 vCPUs (AMD EPYC)."]}}